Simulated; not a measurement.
{"formula": "Ca2NiAl4Sn2", "space_group": "I4/mmm", "property": "orbital make-up of the electronic states", "method": {"name": "r²SCAN, with Löwdin's projections of the states", "program": "our DFT code", "known_error": "In our tests on 61 crystals, our DFT code and VASP agreed within 0.05 eV on a centre and 1 point on a share nine times in ten, but another choice of orbitals often changes a share by 10 to 60% of itself, and typically moves a centre by 0.1 eV, or by 0.3 for an early metal's d and 0.7 for a metal's p."}, "notes": ["Our DFT code projects the states on free atoms' orbitals, made orthogonal by Löwdin's method, and our own script averages over energy, so counts and shares are approximate.", "A shell's centre is the mean energy of the middle 80% of its filled states, over all its element's atoms, and its marks are the means around their 10% and 90% points. Its count includes its share of the bonds, so a formally empty shell has one too.", "Energies are from the Fermi level, and states are counted down to −12 eV, or −17 for Al 3p, Sn 5s and Sn 5p. A shell may have gaps between its marks, so its centre is a mean and needn't be a level. Weight in a distant band can pull a mark far out, and the centre too.", "Densities of states are of both spins, and are converged to about 5%, except beside narrow peaks and in dips. Those at the Fermi level are averaged over about 0.1 eV, so beside a steep edge they take in its tail.", "The rest of the states lies in shells that aren't named, such as most elements' outer s, or in no orbital, as between the atoms. Most metals' empty p shells aren't projected on, so their neighbours' counts and shares take in part of that weight.", "The empty d shell of Ca is projected on for the shares, and not for the counts.", "The d shell of Ca is wide enough to take in part of the neighbours' states, so its weight at the Fermi level can be too high.", "These states are calculated without spin–orbit coupling, which would split Sn 5p."], "structure": {"cell": {"a": 4.305, "c": 20.489}, "sites": [["Ca", "4e", 0, 0, 0.1823], ["Ni", "2a", 0, 0, 0], ["Al", "8g", 0, 0.5, 0.063], ["Sn", "4e", 0, 0, 0.3444]], "relaxed_in": "r²SCAN", "starting_structure": "a calculated one, made by putting other elements into a structure from the Materials Project or the Crystallography Open Database and relaxing it with the learned potential PET-OMat"}, "values": {"filled_shells": {"Ni 3d": {"electrons_per_atom": 8.9, "centre_eV": -2.71, "lower_mark_eV": -3.8, "upper_mark_eV": -1.8}, "Al 3p": {"electrons_per_atom": 2.2, "centre_eV": -4.0, "lower_mark_eV": -8.5, "upper_mark_eV": -1.2}, "Sn 5s": {"electrons_per_atom": 1.5, "centre_eV": -7.68, "lower_mark_eV": -9.8, "upper_mark_eV": -3.8}, "Sn 5p": {"electrons_per_atom": 3.5, "centre_eV": -2.74, "lower_mark_eV": -5.5, "upper_mark_eV": -1.0}}, "states_at_the_fermi_level_per_eV_per_atom": 0.34, "mean_states_per_eV_per_atom_in_ranges_from_the_fermi_level": {"−1.5 to 0 eV": 0.27, "−0.3 to 0 eV": 0.22, "0 to 0.3 eV": 0.3, "0 to 1.5 eV": 0.37}, "shares_at_the_fermi_level_percent": {"Ca 3d": 31, "Sn 5p": 22, "Al 3p": 17, "Ni 3d": 9, "Sn 5s": 1, "the rest": 20}, "states_at_the_fermi_level_per_eV_per_atom_of_its_element": {"Ca 3d": 0.47, "Ni 3d": 0.26, "Al 3p": 0.13, "Sn 5s": 0.021, "Sn 5p": 0.34}}, "ground_state": {"method": "r²SCAN", "program": "our DFT code", "energy_above_hull_meV_per_atom": 21, "magnetic_order": "none"}, "notes_on_the_results": {"notes": ["Within 1.5 eV of the Fermi level the density of states, per eV and atom and averaged over about 0.1 eV, is highest (0.54) at the lower end of that range. Within 1.5 eV of the Fermi level it is lowest (0.15) at −0.25 eV."]}, "run_times": {"this_property": ["Our DFT code, r²SCAN single point with density of states, 2 runs (9 atoms, 9×9×9 k-mesh, 16×16×16 k-mesh for the density of states): 21 s each on 16 vCPUs (AMD EPYC).", "Of these, the runs added for the analysis of the shells (methods run: r²SCAN) used 5.6 vCPU-minutes.", "Of these, the runs added for the analysis of the Fermi level (methods run: r²SCAN) used 5.6 vCPU-minutes.", "A calculation may also rest on runs that weren't added for it."]}}